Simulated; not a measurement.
{"property": "core-level binding energies and their shifts (XPS)", "surface": "Ge(100)-(2×1), with one OH and one H on each dimer, and every OH on the same side of the row", "species": "What this step leaves on the surface.", "step": "First ligand exchange, on Ge(100)-(2×1), with one OH and one H on each dimer, and every OH on the same side of the row: Hf(NEtMe)₄ binds at O–H and loses NEtMe as HNEtMe", "equation": "O–H* + Hf(NEtMe)₄ → O–Hf(NEtMe)₃* + HNEtMe", "notation": "A star marks what is bound to the surface. NEtMe is ethylmethylamido.", "molecules": ["Hf(NEtMe)₄, tetrakis(ethylmethylamido)hafnium (TEMAH)", "HNEtMe, ethylmethylamine"], "structure_from": "r²SCAN+rVV10 in our DFT code relaxed it, after a search with a learned potential. In that functional the step's energy is -1.68 eV, where a negative one is downhill. That doesn't show that the step occurs, and the product may have lower forms.", "series": ["Core levels after a step on several surfaces: Hf(NEtMe)₄ binds at X–H and loses NEtMe as HNEtMe, changing the surface", "Core levels after a step on Ge(100)-(2×1), with one OH and one H on each dimer, and every OH on the same side of the row: HfL₄ binds at O–H and loses L as HL, changing the ligand L"], "slab": "The slab was cut from the bulk crystal, with 7 atomic layers and an H-capped back. The lowest 2 layers and their H are held. The best arrangements from annealing with the learned potential PET-MAD-S were at most 0.01 eV lower in DFT. Here its cell has 56 Ge, 4 O, 47 H, Hf, 9 C and 3 N in all, on 1.28 nm², which makes 0.78 of the added species per nm².", "definition": "A binding energy is the energy that takes one electron out of that atom's core shell, with the other electrons relaxed and the nuclei held, as in the main line of an X-ray photoelectron spectrum (XPS). It counts from the clean face's vacuum level, with the substrate's own lines held where they are on the clean face, as spectra are aligned in practice. A measured spectrum counts from the sample's Fermi level, and so lies several eV lower, so it's the distances between the lines here, the substrate's included, that compare with one. A shift is this line less the other, so that a positive one is a higher binding energy. Its initial-state part is the change in the depth of the shell's Kohn–Sham level without a hole, and its final-state part is the rest, which is negative where the hole is better screened. Satellites, multiplets and vibrations are left out.", "method": "Plane-wave PAW DFT in VASP 6.6.1, in r²SCAN, HSE06 and PBEsol, all on that one structure, with a cutoff of 450 eV, real-space projectors, Gaussian smearing of 0.05 eV, a shifted 2×2 mesh, and the Coulomb kernel cut off across the vacuum. The PAW files are Ge_d, O, H, Hf_sv_GW, C and N_GW. Each energy is the difference of two self-consistent total energies, with and without the hole (ΔSCF). The hole is spherical and has no spin, and the rest of the core is frozen. The runs have no spin. The electron leaves the slab. Our own classical correction turns the thin slab, with a hole in every cell, into a thick solid with one hole. It treats the hole as a charge in a layered dielectric (after Komsa and Pasquarello, Phys. Rev. Lett. 110, 095505, 2013), whose permittivity is the slab's own answer to a field in r²SCAN. With a hole the bands' fillings are held, with few or no empty bands, so VASP's warnings of too few bands and of their order are expected. The energy is minimised until a step gains under 3 meV, or for at most 16 steps (twice, if those still gain over 30), in PBEsol from the ground state's orbitals, and then in each other functional from the last one's. That aims at the state which grows out of the ground state, though where the hole pulls an empty level down, electrons can drift into it. Ge's 3d shell is in the valence, so a hole in its 3p shell stands in for one in 3d. HSE06 took one point of that mesh, plus r²SCAN's change from there to the whole mesh. Charges are Bader's, from critic2, and count the hole's own. They're only a rough guide to a shift, since a hole makes its atom's basin swell, and the border between two atoms of one element moves easily. So a species' gain of Bader electrons overstates what the hole draws from the slab, most of all where its atom is bonded to the surface. A bond here is a distance within about 0.4 Å of the sum of two covalent radii.", "scale": "The calculation gives only differences, so each functional is made to match one measured line of each element, which no shift depends on: Hf 4f7/2 at 14.2 eV from the Fermi level in hafnium (as given by the X-Ray Data Booklet), with HSE06 made to match r²SCAN on HfCl4 gas instead; N 1s at 405.52 eV in NH3 gas (as given by Jana and Herbert, 2023); C 1s at 290.84 eV in CH4 gas (as given by Wang and Chong, 2025); O 1s at 539.9 eV in H2O gas (as given by Ozaki et al., 2016); Ge 3d5/2 at 36.85 eV in GeH4 gas (our estimate from the unresolved doublet's 36.9 eV in Perry and Jolly, 1973, on a later calibration). ", "known_errors": "Our lab check was on bare and ended faces of Si, Ge, diamond and SiC, small organic molecules on Si and Ge, and bare III–V faces. r²SCAN missed 31 measured shifts between two lines of one element in one sample by 0.12 eV on average, or 25% of their mean size (HSE06 by 0.12 eV and PBEsol by 0.14 eV), and by 0.6 at most, and had the right sign in 24 of the 25 of 0.2 eV or more. It missed 6 distances between lines of unlike elements by 0.17 eV on average, or 0.06% (HSE06 by 0.16 eV and PBEsol by 0.24 eV), and by 0.3 at most. In a change of those from one species or surface to another it missed by 0.23 eV, or 25% of the changes' mean size. That met our own marks. It had no case like this one, with such a species on this sort of substrate, so these values' errors may be larger. A transition metal's own line in a compound is less sure: r²SCAN missed 6 measured shifts of Ti, Cr, Fe and Co between gases by 0.45 eV on average, or 18% (HSE06 by 0.30 eV). The scale of Hf is set in a metallic crystal, and carries over to other materials less well. On such scales r²SCAN's binding energies of gases were off from measurements by -0.1 to +0.1 eV for Sn, -1.2 to -0.3 eV for Ti, -1.1 to -0.3 eV for Cr, +0.3 to +0.4 eV for Fe and +0.2 to +0.9 eV for Co (at most 0.3%), and no other element was tested. A distance between such a line and another element's has that error too, and shifts between like compounds should be surer. On the molecules by which we chose the PAW files, r²SCAN's shifts differed on average from those of all-electron PySCF, whose whole core relaxes, by 0.04 eV for Hf (2%; 3 molecules; 0.25 eV in the final-state part alone), 0.04 eV for N (1%; 8 molecules; 0.02 eV in the final-state part alone), 0.05 eV for C (1%; 10 molecules; 0.03 eV in the final-state part alone), 0.03 eV for O (2%; 8 molecules; 0.05 eV in the final-state part alone) and 0.04 eV for Ge (1%; 5 molecules; 0.10 eV in the final-state part alone). In tests on a few insulators and semiconductors, a line moved by 0.03 eV on average and 0.16 at most with the holes twice as far apart, at the same coverage (21 holes, in PBEsol); by 0.03 eV on average and 0.10 at most with a thicker slab (9 holes, in PBEsol); by 0.01 eV on average and 0.08 at most with a finer k-mesh (15 holes, in PBEsol); by 0.03 eV on average and 0.13 at most with a cutoff of 600 eV and exact projectors (9 holes, in r²SCAN). No shift of a surface species from a free molecule was checked against measurements, and such a one also has the error of the face's vacuum level. The lines are for this coverage, and include the field of the species in the other cells. In three PBEsol tests outside metals, a quarter of the coverage moved a line by 0.14 to 0.37 eV, or 14 to 27% of the species' change to the vacuum level. A line also depends on its structure: bonds 0.02 Å shorter moved one molecule's Hf 4f by 0.22 eV.", "substrate": {"about": "Its own lines are of a hole on one atom near the clean slab's middle, which is only 6 Å under its outermost atoms, moved by their initial-state shifts to the mean of that element's atoms there.", "binding_energy_eV": {"Ge 3d5/2": {"r²SCAN": 33.84, "HSE06": 33.95, "PBEsol": 33.87}}, "standard_deviation_of_those_atoms'_levels_in_r²SCAN_eV": {"Ge": 0.11}, "electronic_permittivity_in_the_slab's_middle_in_r²SCAN": 14.1, "change_of_the_vacuum_level_from_the_clean_face's_in_r²SCAN_eV": -0.44}, "lines": [{"line": "Hf 4f7/2", "atom": "Hf1", "which_is": "Hf in C9H24HfN3, bonded to 3 N, and to O of the surface", "atoms_like_it_with_itself": 1, "bond_lengths_ang": {"N": [2.01, 2.03, 2.08], "surface O": [1.95]}, "height_over_the_clean_face's_outermost_heavy_atom_ang": 1.8, "binding_energy_eV": {"r²SCAN": 19.96, "HSE06": 19.95, "PBEsol": 19.66}, "shifts": [{"from": "free Hf(NEtMe)4's Hf bonded to 4 N", "eV": {"r²SCAN": -0.18, "HSE06": -0.18, "PBEsol": -0.21}, "initial-state_part_in_r²SCAN_eV": 0.84, "final-state_part_in_r²SCAN_eV": -1.02}], "in_r²SCAN": {"bader_charge_without_and_with_the_hole_e": [2.38, 2.39], "species'_gain_of_bader_electrons_with_the_hole": 0.26, "correction_for_the_hole's_images_already_included_eV": 3.1}}, {"line": "N 1s", "atom": "N2", "which_is": "N in C9H24HfN3, bonded to 2 C and Hf", "atoms_like_it_with_itself": 3, "bond_lengths_ang": {"C": [1.45, 1.45], "Hf": [2.03]}, "height_over_the_clean_face's_outermost_heavy_atom_ang": 2.1, "binding_energy_eV": {"r²SCAN": 402.28, "HSE06": 402.31, "PBEsol": 402.43}, "shifts": [{"from": "free Hf(NEtMe)4's N bonded to 2 C and Hf", "eV": {"r²SCAN": -0.47, "HSE06": -0.5, "PBEsol": -0.51}, "initial-state_part_in_r²SCAN_eV": 0.58, "final-state_part_in_r²SCAN_eV": -1.05}], "in_r²SCAN": {"bader_charge_without_and_with_the_hole_e": [-1.3, -1.2], "species'_gain_of_bader_electrons_with_the_hole": 0.14, "range_of_the_like_atoms'_initial-state_shifts_from_this_one_eV": [-0.02, 0.24], "correction_for_the_hole's_images_already_included_eV": 3.12}}, {"line": "C 1s", "atom": "C3", "which_is": "C in C9H24HfN3, bonded to 3 H and N", "atoms_like_it_with_itself": 3, "bond_lengths_ang": {"H": [1.09, 1.1, 1.1], "N": [1.45]}, "height_over_the_clean_face's_outermost_heavy_atom_ang": 4.4, "binding_energy_eV": {"r²SCAN": 290.45, "HSE06": 290.47, "PBEsol": 290.41}, "shifts": [{"from": "free Hf(NEtMe)4's C bonded to 3 H and N (the mean of 4 such atoms, at 290.79 eV in r²SCAN, which lie from 290.73 to 290.92)", "eV": {"r²SCAN": -0.33, "HSE06": -0.34, "PBEsol": -0.35}, "initial-state_part_in_r²SCAN_eV": 0.47, "final-state_part_in_r²SCAN_eV": -0.8}], "in_r²SCAN": {"bader_charge_without_and_with_the_hole_e": [0.4, -0.73], "species'_gain_of_bader_electrons_with_the_hole": 0.12, "range_of_the_like_atoms'_initial-state_shifts_from_this_one_eV": [-0.04, 0.04], "correction_for_the_hole's_images_already_included_eV": 3.43}}, {"line": "C 1s", "atom": "C4", "which_is": "C in C9H24HfN3, bonded to 2 H, N and C", "atoms_like_it_with_itself": 3, "bond_lengths_ang": {"H": [1.1, 1.1], "N": [1.45], "C": [1.52]}, "height_over_the_clean_face's_outermost_heavy_atom_ang": 2.9, "binding_energy_eV": {"r²SCAN": 290.26, "HSE06": 290.31, "PBEsol": 290.26}, "shifts": [{"from": "free Hf(NEtMe)4's C bonded to 2 H, N and C", "eV": {"r²SCAN": -0.55, "HSE06": -0.55, "PBEsol": -0.58}, "initial-state_part_in_r²SCAN_eV": 0.43, "final-state_part_in_r²SCAN_eV": -0.98}], "in_r²SCAN": {"bader_charge_without_and_with_the_hole_e": [0.43, -0.71], "species'_gain_of_bader_electrons_with_the_hole": 0.11, "range_of_the_like_atoms'_initial-state_shifts_from_this_one_eV": [-0.05, 0.22], "correction_for_the_hole's_images_already_included_eV": 3.24}}, {"line": "C 1s", "atom": "C5", "which_is": "C in C9H24HfN3, bonded to 3 H and C", "atoms_like_it_with_itself": 3, "bond_lengths_ang": {"H": [1.09, 1.09, 1.09], "C": [1.52]}, "height_over_the_clean_face's_outermost_heavy_atom_ang": 3.6, "binding_energy_eV": {"r²SCAN": 289.65, "HSE06": 289.66, "PBEsol": 289.63}, "shifts": [{"from": "free Hf(NEtMe)4's C bonded to 3 H and C", "eV": {"r²SCAN": -0.46, "HSE06": -0.46, "PBEsol": -0.48}, "initial-state_part_in_r²SCAN_eV": 0.4, "final-state_part_in_r²SCAN_eV": -0.86}], "in_r²SCAN": {"bader_charge_without_and_with_the_hole_e": [-0.06, -1.08], "species'_gain_of_bader_electrons_with_the_hole": 0.11, "range_of_the_like_atoms'_initial-state_shifts_from_this_one_eV": [-0.13, 0.34], "correction_for_the_hole's_images_already_included_eV": 3.35}}, {"line": "O 1s", "atom": "O6", "which_is": "surface O bonded to Ge, and to Hf of the species", "atoms_like_it_with_itself": 1, "bond_lengths_ang": {"Ge": [1.76], "species Hf": [1.95]}, "height_over_the_clean_face's_outermost_heavy_atom_ang": 0.0, "binding_energy_eV": {"r²SCAN": 534.75, "HSE06": 534.72, "PBEsol": 534.83}, "in_r²SCAN": {"bader_charge_without_and_with_the_hole_e": [-1.27, -0.77], "correction_for_the_hole's_images_already_included_eV": 2.83}}], "agreement_of_the_functionals": {"shifts_whose_sign_they_agree_on": 5, "shifts_whose_sign_they_disagree_on": 0, "their_mean_span": "0.03 eV, or 6% of the shifts' mean size"}, "clean_face's_top_atoms'_binding_energies_in_r²SCAN_eV": ["O bonded to H and Ge, 0.0 Å deep: 536.06"], "structure": {"about": "In Å, with z along the outward normal. The atoms with lines are numbered, and the rest of the species and the slab's nearest atoms follow.", "cell_ang": [[11.313, 0.0, 0.0], [0.0, 11.313, 0.0], [0.0, 0.0, 27.0]], "atoms": ["Hf1 0.00 0.00 0.00", "N2 -1.26 1.56 0.28", "C3 0.14 -1.75 2.56", "C4 -2.44 1.90 1.05", "C5 -3.01 0.72 1.81", "O6 -0.15 -0.73 -1.80", "C -0.75 -3.85 0.45", "C -1.40 -2.53 0.83", "N -0.45 -1.50 1.26", "H -0.04 -3.71 -0.37", "H -0.21 -4.30 1.29", "H -1.51 -4.56 0.12", "H -2.15 -2.68 1.62", "H -1.95 -2.16 -0.04", "H 0.79 -0.92 2.84", "H -0.63 -1.86 3.33", "H 0.76 -2.66 2.58", "C -0.82 2.67 -0.55", "H -2.27 0.32 2.51", "H -3.29 -0.08 1.13", "H -3.89 1.02 2.37", "H -3.21 2.30 0.37", "H -2.21 2.72 1.75", "H 0.07 2.42 -1.14", "H -0.55 3.56 0.05", "H -1.60 2.98 -1.26", "C 2.90 -1.39 -0.24", "C 3.07 -0.11 0.56", "N 1.88 0.73 0.51", "C 2.08 1.94 1.30", "H 3.80 -2.00 -0.22", "H 2.69 -1.15 -1.29", "H 2.07 -1.99 0.14", "H 3.94 0.45 0.18", "H 3.30 -0.36 1.61", "H 2.92 2.54 0.92", "H 2.30 1.70 2.35", "H 1.18 2.57 1.28", "Ge 0.16 -1.27 -3.45", "H 2.35 1.59 -1.15", "H 7.84 2.17 -2.03", "H 10.79 5.11 -2.01", "H 2.26 -3.53 -2.04", "H 5.19 -0.57 -2.03", "O -3.27 -3.69 -1.81", "O 2.68 2.24 -1.82", "H -4.00 -4.27 -1.54", "Ge 1.90 -3.09 -3.47", "Ge 4.75 -0.23 -3.46", "Ge 7.53 2.58 -3.48", "Ge 10.39 5.44 -3.45", "Ge 1.09 0.61 -4.72", "Ge 2.98 1.56 -3.45", "Ge 9.42 3.56 -4.70", "H 4.73 4.39 -1.44"]}, "run_times": ["the ground state of a slab in VASP, in PBEsol and then r²SCAN, with its answer to a field (120 atoms): 1,595 s on 16 vCPUs (AMD EPYC).", "the ground state of a slab in VASP, in PBEsol and then r²SCAN and then HSE06 (120 atoms): 4,929 s on 16 vCPUs (AMD EPYC).", "a core hole of a slab in VASP, in PBEsol and then r²SCAN, 6 runs (120 atoms): 843 to 1,136 s each on 16 vCPUs (AMD EPYC).", "a core hole of a slab in VASP, in PBEsol and then r²SCAN and then HSE06, 6 runs (120 atoms): 2,406 to 3,314 s each on 16 vCPUs (AMD EPYC)."]}